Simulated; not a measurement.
{"formula": "SrIn2S4", "space_group": "Fddd", "property": "point defect", "of": {"defect": "interstitial S"}, "method": {"name": "HSE06 supercell at one k-point, with the atoms held where r²SCAN+rVV10 left them after a search in PBEsol, and corrected for its size", "program": "VASP 6.6.1, with our DFT code for the band gap and the permittivities, and pydefect 0.10.1 for the correction"}, "notes": ["Charges from +4 to −2 were calculated, in a supercell of 56 atoms whose images lie 12.3 Å apart. There, at one mean-value k-point, away from Γ, VASP relaxed 23 defect structures with PBEsol, and then, with r²SCAN+rVV10, the best at each charge that the defect held. A relaxation stops, often at its first step in the second functional, once it is predicted to gain under 4 meV more in the first or 8 meV in the second, and that gain is counted. One that runs out of steps may have up to 50 meV left. The size correction (after Kumagai and Oba) uses a static permittivity of 8.1 to 10.9 by axis.", "VASP then ran HSE06 on six of the defect's structures and on the perfect cell, with the atoms held. Those are the states that were stable in r²SCAN or might become so, and the hybrid hasn't tested any other charge. The valence-band top is the perfect cell's highest level, moved by r²SCAN's step from its k-point to the true top, and the gap of 3.2 eV is HSE06's by our DFT code.", "Only its likeliest places were calculated, so a lower one may have been missed. Only the nearest neighbours are listed, so longer bonds may be left out.", "The remaining notes are on the crystal's structure and ground state.", "The gap in r²SCAN+rVV10 is typically 20 to 30% too narrow, by our tests."], "caution": "Some of these results are doubtful; see the notes after them.", "structure": {"origin_choice": 2, "cell": {"a": 13.066, "b": 20.901, "c": 21.098}, "sites": [["Sr", "8a", 0.125, 0.125, 0.125], ["Sr", "8b", 0.125, 0.125, 0.625], ["Sr", "16f", 0.125, 0.3717, 0.125], ["In", "32h", 0.0911, 0, 0.9464], ["In", "32h", 0.1242, 0.2507, 0.488], ["S", "32h", -0.0011, 0.0895, 0.9997], ["S", "32h", 0.006, 0.0016, 0.1565], ["S", "32h", 0.0014, 0.0888, 0.5], ["S", "32h", 0.0182, -0.0014, 0.6628]], "relaxed_in": "r²SCAN+rVV10", "starting_structure": "a measured one from the Crystallography Open Database"}, "values": {"host_band_gap_eV": 3.22, "stable_charges": [2, 0, -2], "transition_levels": [{"charges": "+2/0", "above_valence_band_eV": 0.85, "below_conduction_band_eV": 2.37}, {"charges": "0/-2", "above_valence_band_eV": 2.25, "below_conduction_band_eV": 0.97}]}, "ground_state": {"method": "r²SCAN+rVV10", "program": "our DFT code", "energy_above_hull_meV_per_atom": 0, "magnetic_order": "none"}, "notes_on_the_results": {"notes": ["As the Fermi level rises through the gap, the defect's charge goes from +2 to 0, then −2. (+2/0) lies 0.85 eV above the valence-band top and 2.37 eV below the conduction-band bottom. It takes more than one electron at once (negative U), and there the charge +1 lies 0.11 eV higher. (0/−2) lies 2.25 eV above the valence-band top and 0.97 eV below the conduction-band bottom. It takes more than one electron at once (negative U), and there the charge −1 lies 0.50 eV higher.", "Counting from the valence-band top, the study from r²SCAN+rVV10's energies, in the same gap, has (+2/+1) at 0.76 eV; (+1/0) at 0.84 eV; (0/−2) at 2.10 eV.", "At a charge of −2, it has 3 In at 2.62 to 2.83 Å and 2 Sr at 2.99 to 3.11 Å. At a charge of 0, it has 1 S at 2.07 Å and 1 In at 2.51 Å, and one S atom has moved 0.8 Å away from it. At a charge of +2, it has 2 S at 2.09 Å, and one In atom has moved 0.9 Å away from it.", "HSE06 often makes so wide a gap too narrow, by a few tenths of an eV or, in the widest, by over 2 eV, so levels may lie further from one edge or both than is given, and one just inside the true gap may be missed."], "on_the_method": {"known_error": "This sort of defect wasn't checked systematically, but donors' levels deeper than 0.1 eV were 0.3 eV from measured ones on average, and anion vacancies' 0.5 eV."}}, "run_times": {"this_property": ["Our DFT code, r²SCAN single point, 2 runs (56 atoms): 15 s (2×2×2 k-mesh) and 24 s (3×3×3 k-mesh) on 16 vCPUs (AMD EPYC).", "Our DFT code, r²SCAN single point with band energies, 2 runs (56 atoms, 2×2×2 k-mesh): 33 s (bands at 11 k-points) and 68 s (bands at 36 k-points) on 16 vCPUs (AMD EPYC).", "Our DFT code, HSE06 single point with band energies (56 atoms, 4 k-points, bands at 2 k-points): 4.2 min on 32 vCPUs (AMD EPYC).", "Our DFT code, r²SCAN single point with band energies (56 atoms, 3×3×3 k-mesh, bands at 4 k-points): 26 s on 16 vCPUs (AMD EPYC).", "Our DFT code, r²SCAN DFPT Γ-point phonons, permittivity and Born charges with their ground state (56 atoms, 16 k-points, further k-points of its own for the field's response): 10 min on 16 vCPUs (AMD EPYC).", "pydefect, finite-size charge corrections, 29 runs: 2 to 4 s each on 4 vCPUs, summing to 68 s.", "Its runs, timed or not, include those on the perfect crystal, and the semilocal search for the defect's structures."]}}